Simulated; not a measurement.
{"formula": "MgV6O15", "space_group": "Cm", "property": "magnetic ground state among collinear orders", "method": {"name": "r²SCAN+U (U = 1 eV on V)", "program": "dft", "known_error": "On oxides and halides with a U in our tests, it told rightly whether a magnet has a net moment or is an antiferromagnet in 158 of 184, missed measured ordered moments by 0.3 μB on average, and gave an order to 10 of 11 that really have none. Its competing phases and elements may have used one too. Put on one zero, their energies agreed within 0.13 meV per atom in nine of ten, but about one magnetic run in fifty ended in another state."}, "notes": ["The moments are spins alone, and a site's is that within a sphere whose radius is about 0.4 of its atom's shortest bond.", "A label such as V1 counts that element's sites, in the structure's order.", "The polarisation is averaged over about 0.1 eV.", "A U can give moments to a compound with one d electron that really has none, as it does the metal SrVO₃, and VO₂, whose ions really pair."], "caution": "Some of these results are doubtful; see the notes after them.", "values": {"magnetic_order": "ferromagnetic", "kind_of_order_is_decided_in_this_method": false, "net_moment_μB_per_formula_unit": 2.0, "magnetisation_T": 0.09, "site_moments_μB": {"V1": 0.1, "V2": 0.09, "V3": 0.42, "V4": 0.1, "V5": 0.69, "V6": 0.31, "O4": -0.04, "O5": -0.04, "O7": -0.05, "O9": -0.07, "O11": -0.05, "O13": -0.04, "O14": -0.06, "O15": -0.04}, "spin_polarisation_at_fermi_level_percent": 100, "whole_band_gap_of_the_insulating_spin_eV": 2.58, "list_of_orders": [{"order": "parallel spins", "energy_meV_per_magnetic_atom": 0}, {"order": "spins opposed in none of the V3–V6 pairs at 3.16 Å, none of the V5–V6 pairs at 3.16 Å, all of the V3–V5 pairs at 5.84 Å and none at 6.06 Å", "energy_meV_per_magnetic_atom": 0.4}, {"order": "spins opposed in none of the V3–V6 pairs at 3.16 Å, none of the V5–V6 pairs at 3.16 Å, all of the V3–V5 pairs at 5.84 Å and all at 6.06 Å", "energy_meV_per_magnetic_atom": 1.8}]}, "structure": {"cell": {"a": 15.398, "b": 3.565, "c": 10.127, "beta": 111.76}, "sites": [["Mg", "2a", 0.0072, 0, -0.0266], ["V", "2a", 0.0982, 0, 0.7084], ["V", "2a", 0.2767, 0, 0.0164], ["V", "2a", 0.326, 0, 0.7146], ["V", "2a", 0.6438, 0, 0.4896], ["V", "2a", 0.6914, 0, 0.1788], ["V", "2a", 0.857, 0, 0.4787], ["O", "2a", 0.0939, 0, 0.869], ["O", "2a", 0.1688, 0, 0.5525], ["O", "2a", 0.2269, 0, 0.173], ["O", "2a", 0.253, 0, 0.8305], ["O", "2a", 0.3499, 0, 0.534], ["O", "2a", 0.3876, 0, 0.0817], ["O", "2a", 0.4308, 0, 0.8463], ["O", "2a", 0.5419, 0, 0.3761], ["O", "2a", 0.5749, 0, 0.0913], ["O", "2a", 0.6204, 0, 0.6739], ["O", "2a", 0.7153, 0, 0.3812], ["O", "2a", 0.7427, 0, 0.028], ["O", "2a", 0.805, 0, 0.6693], ["O", "2a", 0.8654, 0, 0.3277], ["O", "2a", 0.9847, 0, 0.6005]], "relaxed_in": "r²SCAN+U (U = 1 eV on V)", "starting_structure": "a calculated one from the Materials Project"}, "ground_state": {"method": "r²SCAN+U", "program": "dft", "energy_above_hull_meV_per_atom": 51}, "notes_on_the_results": {"notes": ["By their coarse meshes of k-points, the list's energies can be several meV off.", "The magnetic order is undecided, since the lowest states are too close to rank with confidence. One of them has opposed spins and no net moment, and the values are for another. The pairs that O bridges at over 140° are V–O–V at 3.56 Å (142 to 151°).", "This is the lowest state found from 18 collinear starts. The list's distances and energies, per magnetic atom, are from rougher runs with fewer k-points, on the structure relaxed from parallel spins. With the full k-points, and relaxed only where that promised a gain, the best other state lies 0.4 meV per magnetic atom higher. The list leaves out further states, from +4.3 up. The atoms that count as magnetic here are 1/3 of the V.", "The electrons with a U may settle in several states, and this is the lowest that a search found in this cell.", "The ground state's Fermi level lies about 0.9 eV above a gap of about 0.9 eV, with 2 electrons between them for every 22 atoms. It is a half-metal, with its gap in the minority spin.", "The crystal comes out as a metal with its U, which suits insulators: a U favours moments, and an order of charges or orbitals that would open a gap can be missed."]}}